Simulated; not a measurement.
{"material": "amorphous SiO₂/largely crystalline HfO₂ with an oxide layer of Sn, at 10.9×10¹⁴ cations/cm²", "family": "thinner and thicker dipole layers between amorphous silica and largely crystalline hafnia", "design": {"dopant": "Sn", "codopant": null, "share": 50, "cations": 12}, "added_cations_1e14_per_cm2": {"Sn": 10.88}, "method": "Learned potentials made this structure. NEP89 quenched the two films, and PET-MAD relaxed them, and then, with every mass set to 25 u, melted the middle of the stack at 5000 K, held it at 3200 K for 4.5 ps, cooled it to 1400 K in 9 ps and then to 100 K, and relaxed it. r²SCAN at 500 eV (PAW, Γ point, dipole correction) then relaxed it for up to 12 steps, towards 0.12 eV/Å. Atoms tagged 0 stayed where the potentials put them, and those tagged 2 moved as one body. The undoped stacks' and crystalline oxides' values were calculated beforehand in the DFT code, with the same PAW files. A threshold shift is the vacuum step of a blank, which is the same stack with a layer of HfO₂, less this stack's. The blank's layer has as many cations as this one. What HSE06 adds to the blank is taken from a blank with eight. No cell was tested for whether bonds still join the silica to the hafnia.", "check_against_measurements": "At this dose the method failed its check. With La, Al and Y, mean shifts from the blank were 0.37 V off, where predicting no shift gives 0.29, though the three came out in the measured order. From the stack with no layer, which wasn't the check's zero, they were 0.20 V off. The measured values were interpolated or scaled from other doses, and the other elements and quantities are unchecked at this one. No measured shift was compared for Sn.", "limits": "There is no silicon channel, gate metal or fixed charge, and the layer was put at the interface by hand. The potentials have no explicit long-range electrostatics. PET-MAD's energies favour large dipoles more than r²SCAN's do, so it probably exaggerates differences between layers. The slab's free faces can set its gap. The melt's height is fixed by an assumed volume for each oxide, which the added thickness mostly repeats.", "note": "This is one small glass. Its step scatters from glass to glass by 0.6 to 1.2 V, depending on the layer, so only the mean of many is a prediction. A state's shares are as the DFT code divides it among the atoms, and another division would give other shares.", "zero_of_the_shifts": "The blank only adds HfO₂ to HfO₂, which should shift nothing, yet its vacuum step lies 0.41 ± 0.05 V from that of the stack with no layer, for an unknown cause. So the zero of these shifts is unsure by about that much, and those from the blank were mostly more negative than the measured ones.", "threshold_shift_of_all_cells_V": {"mean": 0.073, "standard_error": 0.07, "cells": 122, "mean_from_the_stack_with_no_layer": 0.473}, "r2SCAN": {"vacuum_step_hafnia_less_silica_eV": -1.759, "slab_gap_eV": 2.51, "highest_filled_state_shares": {"Si": 0.0, "O": 0.96, "Hf": 0.0, "Sn": 0.03}, "lowest_empty_state_shares": {"Si": 0.02, "O": 0.61, "Hf": 0.02, "Sn": 0.35}, "threshold_shift_V": -0.803, "largest_force_left_eV_per_angstrom": 0.185, "dopants": {"Sn": {"effective_coordination_number": 4.81, "oxygen_bond_angstrom": 2.014, "share_of_its_oxygens_on_Si": 0.32, "share_of_its_oxygens_on_Hf": 0.43}}, "Si_O_Si_bridges": 42, "oxygens_on_one_Si": 12, "O_O_bonds": 0}, "structure_from_the_learned_potentials": {"cell_angstrom": [10.5, 10.5, 31.0], "elements": "Si O O O O O Si Si Si O O Si O O O O Si O Si O O Si Si O O O Si O O Si O O Si Si O Si O Si O O Si Si Si O O O O O Si O O O O O O O O O Si O O O Si O Si O Si O O O Si O Hf Hf Hf O O O O O O O O O O O O Hf Hf Hf O O Hf Hf Hf O Hf Hf O Hf Hf O O O O O Hf O O O Hf Hf O Hf O O O Hf O Hf O O O O O O O O Hf O O O O O O Hf Hf Hf O Hf O O O O Sn O O O Sn Sn O Sn Sn O O O Sn Sn O Sn Sn O O O O O Sn Sn O O O O O O O O O O Sn O", "tags": "111000101110100101011000000101000111100011001001010100101011011010010101222211222112211111121122212121211122111121112212211112222212212122211122111111111111111111111111111111111111", "positions_angstrom": [[9.334, 5.848, 11.463], [8.87, 5.121, 10.082], [6.416, 1.127, 10.434], [1.648, 9.165, 5.818], [3.771, 7.743, 5.44], [7.476, 1.032, 6.081], [3.26, 1.208, 12.465], [8.667, 5.42, 8.494], [9.061, 5.059, 14.474], [6.189, 6.214, 17.823], [3.82, 1.51, 10.936], [5.131, 8.196, 6.227], [9.498, 1.524, 12.719], [7.151, 5.95, 8.374], [3.136, 3.356, 7.383], [6.222, 7.344, 11.196], [9.757, 3.975, 6.472], [8.717, 5.245, 12.878], [4.71, 3.02, 7.355], [1.42, 3.382, 16.241], [1.874, 4.396, 9.515], [0.182, 9.459, 6.434], [2.316, 7.725, 6.136], [6.136, 0.165, 8.103], [9.752, 8.157, 6.096], [8.655, 4.036, 7.66], [6.038, 0.501, 6.543], [5.031, 9.487, 10.494], [9.465, 2.635, 5.666], [1.366, 4.492, 11.062], [4.958, 1.707, 6.417], [1.26, 6.576, 5.717], [10.224, 6.617, 6.281], [4.736, 8.034, 11.187], [8.36, 10.22, 14.709], [5.207, 2.215, 10.418], [7.902, 5.438, 15.709], [5.891, 5.716, 7.385], [1.317, 1.88, 8.685], [0.708, 3.971, 7.189], [6.266, 10.22, 9.659], [5.388, 3.202, 13.125], [0.189, 0.71, 8.843], [9.818, 6.382, 7.853], [7.515, 9.338, 12.39], [0.458, 9.828, 8.01], [9.933, 0.17, 5.718], [5.608, 3.339, 11.504], [9.016, 1.282, 6.434], [1.649, 1.349, 12.451], [6.062, 6.858, 6.211], [10.483, 0.64, 10.448], [9.345, 1.273, 8.055], [4.539, 5.926, 8.277], [3.632, 7.423, 10.153], [2.402, 7.455, 7.746], [8.887, 7.392, 11.302], [9.585, 5.311, 5.543], [0.244, 1.657, 11.729], [2.68, 4.607, 11.992], [4.741, 8.423, 7.798], [3.523, 10.245, 13.053], [7.266, 9.254, 13.984], [5.104, 2.772, 8.899], [7.571, 8.287, 11.172], [5.697, 9.625, 5.72], [1.774, 3.389, 8.254], [0.454, 5.787, 11.436], [5.662, 4.224, 6.785], [4.016, 2.34, 13.385], [3.788, 7.325, 8.553], [7.532, 9.206, 9.823], [4.473, 4.643, 25.12], [7.973, 9.896, 25.138], [6.223, 1.979, 24.024], [7.973, 0.864, 23.746], [2.846, 7.518, 21.602], [8.051, 10.296, 19.571], [6.225, 8.601, 25.508], [4.474, 3.39, 23.535], [7.977, 8.645, 23.553], [4.626, 5.168, 19.733], [2.869, 8.412, 18.272], [6.221, 5.791, 25.553], [6.22, 0.545, 25.56], [4.511, 2.366, 19.843], [6.159, 2.294, 21.875], [2.491, 6.333, 19.75], [4.469, 8.889, 21.392], [4.833, 9.09, 17.952], [6.236, 7.509, 21.88], [4.473, 0.863, 23.738], [9.702, 6.273, 20.27], [0.998, 3.797, 21.462], [4.472, 9.898, 25.135], [0.973, 0.864, 23.739], [0.973, 4.645, 25.126], [7.967, 3.696, 21.448], [4.475, 8.643, 23.552], [6.243, 1.084, 20.14], [7.972, 4.643, 25.124], [2.758, 4.86, 21.385], [2.723, 0.547, 25.556], [5.813, 9.778, 14.365], [2.765, 10.048, 21.76], [0.644, 6.706, 17.329], [2.725, 7.233, 24.033], [9.72, 3.351, 25.499], [0.94, 2.493, 19.917], [2.72, 2.324, 21.862], [4.493, 3.731, 21.386], [1.003, 8.944, 21.441], [9.726, 8.604, 25.509], [7.975, 8.898, 21.401], [9.772, 2.293, 21.891], [6.998, 8.896, 17.318], [7.974, 6.119, 23.74], [9.722, 1.982, 24.028], [5.013, 7.861, 19.655], [9.724, 7.234, 24.034], [2.725, 5.792, 25.553], [0.978, 10.444, 20.048], [8.027, 5.086, 19.906], [9.704, 7.497, 21.917], [4.86, 7.917, 16.155], [2.724, 3.352, 25.491], [0.968, 3.391, 23.542], [9.724, 0.547, 25.56], [2.723, 1.98, 24.022], [7.972, 3.392, 23.538], [4.198, 3.379, 16.414], [9.723, 5.792, 25.554], [0.975, 6.116, 23.739], [9.873, 1.191, 18.227], [0.973, 8.642, 23.552], [6.374, 6.305, 20.161], [0.973, 9.898, 25.134], [6.224, 7.234, 24.032], [6.222, 3.349, 25.493], [2.698, 1.023, 20.274], [6.22, 4.83, 21.649], [2.525, 1.516, 18.185], [4.474, 6.116, 23.735], [2.723, 8.604, 25.506], [1.287, 8.545, 17.039], [7.522, 7.717, 14.456], [4.023, 10.409, 16.49], [6.386, 3.486, 17.879], [1.447, 5.347, 16.169], [8.416, 10.364, 17.453], [8.033, 1.609, 16.372], [3.932, 9.28, 14.738], [4.791, 4.766, 17.71], [7.959, 2.252, 20.043], [6.269, 10.067, 21.496], [9.644, 10.015, 21.673], [6.812, 7.204, 16.198], [9.695, 1.026, 20.268], [9.735, 4.834, 21.741], [3.601, 5.756, 13.265], [4.361, 1.684, 17.319], [5.901, 0.628, 18.104], [2.908, 5.995, 15.031], [8.057, 7.57, 19.905], [5.22, 4.731, 13.664], [0.394, 3.212, 11.265], [8.331, 1.657, 14.27], [8.095, 3.596, 16.933], [6.608, 2.46, 13.854], [9.952, 9.204, 17.081], [2.917, 5.482, 17.855], [2.065, 8.834, 15.25], [0.875, 5.137, 19.821], [0.832, 7.618, 19.934], [4.106, 7.635, 12.685], [9.743, 4.0, 17.872], [9.01, 3.461, 14.936], [4.317, 10.295, 19.804], [0.75, 2.618, 17.889], [0.001, 5.647, 14.772]]}, "structure_after_r2SCAN": {"cell_angstrom": [10.5, 10.5, 31.0], "elements": "Si O O O O O Si Si Si O O Si O O O O Si O Si O O Si Si O O O Si O O Si O O Si Si O Si O Si O O Si Si Si O O O O O Si O O O O O O O O O Si O O O Si O Si O Si O O O Si O Hf Hf Hf O O O O O O O O O O O O Hf Hf Hf O O Hf Hf Hf O Hf Hf O Hf Hf O O O O O Hf O O O Hf Hf O Hf O O O Hf O Hf O O O O O O O O Hf O O O O O O Hf Hf Hf O Hf O O O O Sn O O O Sn Sn O Sn Sn O O O Sn Sn O Sn Sn O O O O O Sn Sn O O O O O O O O O O Sn O", "tags": "111000101110100101011000000101000111100011001001010100101011011010010101222211222112211111121122212121211122111121112212211112222212212122211122111111111111111111111111111111111111", "positions_angstrom": [[9.439, 5.941, 11.344], [8.917, 5.104, 10.062], [6.486, 1.192, 10.436], [1.648, 9.165, 5.818], [3.771, 7.743, 5.44], [7.476, 1.032, 6.081], [3.319, 1.276, 12.396], [8.667, 5.42, 8.494], [9.243, 5.271, 14.321], [6.471, 6.37, 17.508], [3.846, 1.636, 10.89], [5.131, 8.196, 6.227], [9.549, 1.556, 12.658], [7.151, 5.95, 8.374], [3.136, 3.356, 7.383], [6.42, 7.564, 11.265], [9.757, 3.975, 6.472], [8.792, 5.45, 12.763], [4.71, 3.02, 7.355], [1.908, 3.628, 15.66], [1.928, 4.419, 9.481], [0.182, 9.459, 6.434], [2.316, 7.725, 6.136], [6.136, 0.165, 8.103], [9.752, 8.157, 6.096], [8.655, 4.036, 7.66], [6.038, 0.501, 6.543], [5.109, 9.57, 10.425], [9.465, 2.635, 5.666], [1.42, 4.503, 11.014], [4.958, 1.707, 6.417], [1.26, 6.576, 5.717], [10.224, 6.617, 6.281], [4.892, 8.14, 11.141], [8.391, 10.524, 14.706], [5.267, 2.263, 10.399], [8.095, 5.579, 15.559], [5.891, 5.716, 7.385], [1.317, 1.88, 8.685], [0.708, 3.971, 7.189], [6.351, 10.298, 9.636], [5.446, 3.301, 13.07], [0.189, 0.71, 8.843], [9.818, 6.382, 7.853], [8.045, 9.508, 12.27], [0.458, 9.828, 8.01], [9.933, 0.17, 5.718], [5.682, 3.397, 11.462], [9.016, 1.282, 6.434], [1.711, 1.418, 12.452], [6.062, 6.858, 6.211], [10.537, 0.633, 10.451], [9.345, 1.273, 8.055], [4.539, 5.926, 8.277], [3.778, 7.438, 10.167], [2.402, 7.455, 7.746], [9.072, 7.476, 11.037], [9.585, 5.311, 5.543], [0.312, 1.684, 11.695], [2.736, 4.571, 11.951], [4.741, 8.423, 7.798], [3.642, 10.277, 12.794], [7.552, 9.42, 13.797], [5.104, 2.772, 8.899], [7.808, 8.442, 11.086], [5.697, 9.625, 5.72], [1.774, 3.389, 8.254], [0.554, 5.826, 11.357], [5.662, 4.224, 6.785], [4.112, 2.362, 13.383], [3.788, 7.325, 8.553], [7.646, 9.329, 9.739], [4.887, 5.19, 24.591], [8.387, 10.443, 24.609], [6.637, 2.526, 23.494], [8.387, 1.411, 23.217], [3.225, 8.052, 21.064], [8.368, 10.807, 18.984], [6.639, 9.148, 24.978], [4.888, 3.937, 23.006], [8.391, 9.192, 23.024], [4.921, 5.742, 19.398], [3.235, 8.602, 17.882], [6.635, 6.338, 25.024], [6.634, 1.092, 25.03], [4.804, 2.916, 19.381], [6.636, 2.827, 21.26], [2.838, 6.788, 19.226], [4.872, 9.417, 20.879], [5.147, 9.5, 17.543], [6.639, 8.074, 21.38], [4.887, 1.41, 23.209], [10.099, 6.799, 19.796], [1.375, 4.27, 20.936], [4.887, 10.445, 24.606], [1.387, 1.411, 23.21], [1.387, 5.192, 24.596], [8.397, 4.186, 20.899], [4.89, 9.19, 23.022], [6.636, 1.721, 19.438], [8.386, 5.19, 24.594], [3.104, 5.359, 20.974], [3.137, 1.094, 25.027], [6.004, 9.707, 13.87], [3.177, 10.593, 21.28], [1.062, 6.938, 17.207], [3.139, 7.78, 23.503], [10.134, 3.898, 24.97], [1.388, 2.943, 19.338], [3.102, 2.837, 21.366], [4.852, 4.277, 20.933], [1.414, 9.444, 20.926], [10.14, 9.151, 24.98], [8.306, 9.454, 20.868], [10.188, 2.783, 21.334], [7.195, 9.163, 16.961], [8.388, 6.666, 23.211], [10.136, 2.529, 23.498], [5.465, 8.343, 19.184], [10.139, 7.782, 23.504], [3.139, 6.339, 25.024], [1.416, 10.911, 19.515], [8.476, 5.549, 19.298], [10.125, 8.04, 21.414], [5.088, 8.038, 15.827], [3.138, 3.899, 24.962], [1.383, 3.938, 23.012], [10.138, 1.094, 25.031], [3.137, 2.528, 23.492], [8.387, 3.939, 23.009], [4.884, 3.73, 15.91], [10.137, 6.339, 25.024], [1.389, 6.663, 23.21], [10.366, 1.432, 17.615], [1.388, 9.189, 23.022], [6.782, 6.785, 19.667], [1.387, 10.445, 24.605], [6.638, 7.781, 23.502], [6.636, 3.896, 24.963], [3.12, 1.522, 19.776], [6.672, 5.345, 21.128], [2.983, 1.838, 17.594], [4.889, 6.664, 23.206], [3.137, 9.151, 24.976], [1.53, 8.811, 16.793], [7.968, 7.938, 14.329], [4.257, 10.564, 15.899], [6.736, 3.729, 17.945], [1.589, 5.568, 15.913], [8.703, 10.595, 16.955], [8.24, 1.998, 16.238], [4.112, 9.183, 14.362], [5.086, 4.871, 17.539], [8.512, 2.762, 19.394], [6.632, 10.664, 20.841], [10.016, 10.532, 21.08], [7.008, 7.394, 15.922], [10.138, 1.49, 19.679], [10.091, 5.342, 21.26], [3.654, 5.823, 13.105], [4.601, 1.902, 16.394], [6.059, 1.035, 17.493], [3.005, 6.361, 14.797], [8.434, 8.068, 19.43], [5.291, 4.862, 13.497], [0.444, 3.235, 11.218], [8.457, 1.983, 14.18], [8.447, 3.919, 16.966], [6.649, 2.577, 13.844], [10.135, 9.289, 16.777], [3.198, 5.489, 17.547], [2.215, 9.054, 14.986], [1.224, 5.626, 19.414], [1.179, 8.153, 19.416], [4.233, 7.712, 12.625], [10.322, 4.338, 17.306], [9.345, 3.682, 14.704], [4.61, 10.715, 19.244], [1.222, 2.833, 17.295], [0.134, 5.986, 14.597]]}, "run_times": ["melt and quench of 2 cells with the learned potential PET-MAD, 64 runs (180 atoms): 2,368 to 6,278 s each on 4 vCPUs (AMD EPYC, Intel Xeon).", "r²SCAN relaxation, 126 runs (180 atoms): 95 to 953 s each on 16 vCPUs (AMD EPYC, Intel Xeon).", "HSE06 single point, 4 runs (180 atoms): 495 to 912 s each on 16 vCPUs (AMD EPYC, Intel Xeon)."]}